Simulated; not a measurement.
{"formula": "K2Zn(SO4)2", "space_group": "P2_1/c", "property": "refractive index and optical absorption", "method": {"name": "r²SCAN by independent particles, moved to HSE06's gap, without excitons, local fields, phonons or spin–orbit coupling", "program": "dft", "known_error": "In our tests on 54 crystals with direct gaps over 1.2 eV, it missed the refractive index measured below the gap by 3% on average, while Abbe numbers were about a quarter too high, and absorption near the edge was often only half the measured."}, "notes": ["The onsets share the error of HSE06's gap. In our tests on 19 crystals other than halides to which it gave over 6 eV, HSE06 missed the measured gap, mostly an edge of absorption, by 0.65 eV on average, and was usually too narrow.", "The remaining notes are on the crystal's structure and ground state.", "The gap in r²SCAN is typically 20 to 30% too narrow, by our tests."], "structure": {"cell": {"a": 5.351, "b": 8.794, "c": 16.792, "beta": 106.47}, "sites": [["K", "4e", 0.0016, 0.1433, 0.2721], ["K", "4e", 0.2128, 0.6734, 0.9768], ["Zn", "4e", 0.3822, 0.0296, 0.1296], ["S", "4e", 0.1828, 0.1111, 0.9285], ["S", "4e", 0.4119, 0.1167, 0.6782], ["O", "4e", 0.093, 0.6195, 0.6257], ["O", "4e", 0.1777, 0.1206, 0.0157], ["O", "4e", 0.2415, 0.03, 0.6091], ["O", "4e", 0.2966, 0.5375, 0.4122], ["O", "4e", 0.3064, 0.2247, 0.1779], ["O", "4e", 0.3185, 0.623, 0.8265], ["O", "4e", 0.3328, 0.2367, 0.9084], ["O", "4e", 0.3982, 0.0478, 0.7581]], "relaxed_in": "r²SCAN", "starting_structure": "a measured one from the Crystallography Open Database"}, "values": {"refractive_index_at_long_wavelengths": 1.56, "electronic_permittivity": 2.42, "refractive_index_at_589_nm": 1.57, "refractive_index_at_589_nm_by_polarisation": {"along b": 1.56, "nearly perpendicular to the ab plane": 1.57, "at 3° from a": 1.57}, "birefringence_at_long_wavelengths": 0.012, "birefringence_at_589_nm": 0.012, "abbe_number": 80, "onset_of_direct_absorption_at_1_per_μm_eV": 7.38, "onset_above_band_gap_eV": 0.7, "onset_of_direct_absorption_at_10_per_μm_eV": 8.52, "direct_absorption_at_589_nm_per_μm": 0, "efficiency_of_an_ideal_solar_cell_0.5_μm_thick_by_direct_absorption_percent": 0.0}, "ground_state": {"method": "r²SCAN", "program": "dft", "energy_above_hull_meV_per_atom": 0, "magnetic_order": "none"}, "notes_on_the_results": {"notes": ["Every transition is moved up by 1.26 eV, which makes the least direct gap 6.76 eV, as in HSE06. The band gap in HSE06 is 6.68 eV, and without phonons nothing is absorbed between the two.", "The transition across r²SCAN's least direct gap, at Γ, is forbidden or nearly so: its Kane energy 2|p|²/m is under 0.01 eV. The first transition at that point whose mean Kane energy is 1 eV or more lies 1.58 eV higher.", "Direct absorption that is under 1 per μm, but can still matter in a thick piece, begins at the least direct gap of 6.76 eV.", "Some polarisation reaches 1 per μm at 7.32 eV, and at 7.53 eV all of them do, a spread of 0.20 eV. The first polarisation lies nearly perpendicular to the ab plane and the last at 7° from a, 89° apart.", "Up to 14 eV, the mean ε₂, smoothed by 0.1 eV, has a peak of 2.8 at 12.6 eV."]}, "run_times": {"this_property": ["HSE06 single point with band energies (52 atoms, 8 k-points, bands at 4 k-points): 30 s on 32 vCPUs (AMD EPYC).", "r²SCAN single point with independent-particle optics (52 atoms, 24 k-points, 350 bands, k·p interpolation between the k-points): 66 s on 16 vCPUs (AMD EPYC).", "r²SCAN single point with independent-particle optics (52 atoms, 24 k-points, 1 k-point for the optics, 109 empty bands): 45 s on 16 vCPUs (AMD EPYC).", "Together these used 46 vCPU-minutes."]}}